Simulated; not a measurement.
{"formula": "MgF2", "space_group": "Pbcn", "property": "surface energy and band edges", "of": {"face": "(1 1 0)", "termination": "F, with Mg at 0.15 Å beneath it as cut"}, "method": {"name": "r²SCAN on a slab, with HSE06 for the band edges that are marked so", "program": "dft", "known_error": "In our tests on ten faces, ionisation energies were on average 0.4 eV off in HSE06 and 0.8 in r²SCAN, and up to 1.1 and 1.7 too low (MgO), and seven faces' affinities 0.3 and 0.4 eV off on average, and up to 0.9 and 1.2; the surface energy is untested."}, "notes": ["The band edges are the crystal's own, and leave out the face's states in the gap.", "The cut breaks 22.0 Mg–F (1.99 to 2.02 Å) bonds per nm², for the two new faces together.", "The slab is bare and stoichiometric. A learned potential (PET-OMat) chose its cut and starting positions, from which r²SCAN relaxed it, with its middle held. A reconstruction may have been missed.", "The remaining notes are on the crystal's structure and ground state.", "The gap of a halide in r²SCAN is typically 25 to 35% too narrow, by our tests."], "caution": "Some of these results are doubtful; see the notes after them.", "structure": {"cell": {"a": 4.582, "b": 5.554, "c": 5.045}, "sites": [["Mg", "4c", 0, 0.1565, 0.25], ["F", "8d", 0.2297, 0.1151, 0.5822]], "relaxed_in": "r²SCAN", "starting_structure": "a calculated one from the Materials Cloud three-dimensional crystals database, as copied in the data set Massive Atomic Diversity", "slab": {"atoms": 60, "thickness_A": 17.7, "surface_cell": {"a": 5.04, "b": 7.2, "gamma": 90.0}}}, "values": {"surface_energy_J_per_m2": 0.93, "ionisation_energy_eV": 9.17, "electron_affinity_eV": 0.9, "ionisation_energy_hse06_eV": 10.29, "electron_affinity_hse06_eV": 0.63, "gap_at_face_eV": 7.41, "filled_surface_states_above_valence_top_eV": 0.49, "empty_surface_states_below_conduction_bottom_eV": 0.38, "tensile_surface_stress_averaged_over_directions_N_per_m": 0.9, "outer_atoms_move_out_from_slab_middle_A": {"F": 0.36}}, "ground_state": {"method": "r²SCAN", "program": "dft", "energy_above_hull_meV_per_atom": 7, "magnetic_order": "none"}, "notes_on_the_results": {"notes": ["The lowest of the face's empty states lies only 1.28 eV under the vacuum level, and so may reach well outside the face.", "The gap is wider than any in our tests, so the band edges may be off by more than in those.", "Another cut of this face gives 0.82 J/m².", "The remaining notes are on the crystal's structure and ground state.", "The crystal lies 7 meV per atom above another structure of this formula, one from the Materials Project in space group P4_2/mnm."]}, "run_times": {"this_property": ["The learned potential PET-OMat, first guess at the structure, which DFT may not use (12 atoms): 12 s on 4 vCPUs (Intel Xeon).", "The learned potential PET-OMat, screening and relaxations of candidate slabs, 3 runs (at most 128 atoms): from 41 s (1 face) to 6.8 min (14 faces) on 16 vCPUs (AMD EPYC), summing to 8.3 min.", "r²SCAN relaxation in a fixed cell, 2 runs (36 atoms, 12 k-points, cell with vacuum): 25 s (5 steps) and 65 s (4 steps) on 4 vCPUs.", "r²SCAN relaxation in a fixed cell, 6 runs (cell with vacuum): from 7 s (36 atoms, 16 k-points, 4 steps) to 14 s (60 atoms, 12 k-points, 4 steps) on 16 vCPUs (AMD EPYC), summing to 61 s.", "r²SCAN single point, 10 runs: from 3 s (12 atoms, 100 k-points) to 24 s (36 atoms, 12 k-points, cell with vacuum) on 4 vCPUs, summing to 99 s.", "r²SCAN single point, 5 runs (cell with vacuum): from 9 s (36 atoms, 20 k-points) to 13 s (60 atoms, 12 k-points) on 16 vCPUs (AMD EPYC), summing to 54 s.", "r²SCAN single point with band energies, 4 runs (cell with vacuum): from 15 s (48 atoms, 20 k-points, bands at 28 k-points) to 33 s (60 atoms, 12 k-points, bands at 22 k-points) on 16 vCPUs (AMD EPYC), summing to 94 s.", "r²SCAN single point with band energies (12 atoms, 54 k-points, bands at 1 k-point): 3 s on 4 vCPUs (AMD EPYC).", "HSE06 single point with band energies (12 atoms, 54 k-points, bands at 1 k-point): 8 s on 16 vCPUs (AMD EPYC).", "HSE06 single point, 4 runs (cell with vacuum): from 38 s (24 atoms, 9 k-points) to 3.3 min (36 atoms, 6 k-points) on 16 vCPUs (AMD EPYC), summing to 8.1 min.", "Together these used 5.6 vCPU-hours.", "These runs were for 4 cuts of its faces together."]}}